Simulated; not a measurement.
{"formula": "KVO3", "space_group": "Pbcm", "property": "the electronic and static permittivities, Born charges and optical vibrations at Γ", "method": {"name": "the dielectric response, starting from the crystal as relaxed in PBE0", "program": "our DFT code", "run_in": "PBE0", "as_run": ["Our DFT code calculated the response to a field and the vibrations at Γ by perturbation theory in PBE0, for the relaxed crystal. The force constants come from a coarser k-mesh than usual, and are corrected by the change that r²SCAN shows between the two."], "by_quantity": ["birefringence: PBE0, of the electrons alone, at long wavelengths; in size", "refractive index: PBE0, of the electrons alone, at long wavelengths"], "in_general": "Perturbation theory gives the electronic permittivity and, except in most magnets, the Born charges. Where it can't take the ground state's functional, another stands in. Harmonic vibrations give the ions' part. Against measurements, r²SCAN's electronic permittivity was typically 5% off (HSE06's 2%), at worst 31% high or 66% low, and the top frequency 3%. Across 120 crystals, r²SCAN's static permittivity was typically 4% off below 20, and 21% above. Our DFT code gives the electrons' response and force constants. A repeat uses VASP. Our own scripts take slopes where runs give only forces or Berry phases, impose symmetry and sum rules, find the modes, and apply Gonze and Lee's formulas."}, "notes": ["Our DFT code calculated the response to a field and the vibrations at Γ by perturbation theory in PBE0, for the relaxed crystal. The force constants come from a coarser k-mesh than usual, and are corrected by the change that r²SCAN shows between the two."], "caution": "Some of these results are doubtful; see the notes after them.", "values": {"electronic_permittivity": 2.88, "static_permittivity": null, "refractive_index": 1.698, "birefringence": 0.082, "lowest_optical_vibration_at_Γ_in_cm⁻¹": 28, "highest_vibration_at_Γ_without_the_longitudinal_shift_in_cm⁻¹": 1040, "highest_vibration_at_Γ_with_the_longitudinal_shift_in_cm⁻¹": 1057}, "structure": {"cell": {"a": 5.295, "b": 10.817, "c": 5.677}, "sites": [["K", "4d", 0.0578, 0.1045, 0.25], ["V", "4d", 0.4837, 0.8379, 0.25], ["O", "4c", 0.4107, 0.25, 0], ["O", "4d", 0.1769, 0.8528, 0.25], ["O", "4d", 0.3814, 0.4719, 0.25]], "relaxed_in": "PBE0", "starting_structure": "a measured one from the Crystallography Open Database"}, "notes_on_the_results": {"notes": ["Electronic permittivity ε∞, with the ions held: 2.72 along a, 2.93 along b and 3.00 along c, with a mean of 2.88. Well below the gap and above the vibrations, the mean gives a refractive index of 1.698, and the birefringence is 0.082.", "Born charges in e, as means over directions: K +1.26 (principal values +1.10, +1.25 and +1.44), V +3.86 (principal values +3.14, +3.85 and +4.59), O1 −2.23 (principal values −4.95, −0.89 and −0.84), O2 −1.39 (principal values −2.54, −0.89 and −0.75), O3 −1.50 (principal values −2.90, −0.89 and −0.71).", "The static permittivity is too unsure to count as a result. It rests on a polar vibration so soft, at 28 cm⁻¹, that a small error in the forces would change it by more than a fifth. As calculated, the static permittivity would be 7.43 along a, 6.39 along b and 45.7 along c, with a mean of 19.8. The polar vibrations' mean frequency, weighted by what each adds and taken over inverse squares, is only roughly 31 cm⁻¹.", "Optical vibrations at Γ, without the longitudinal shift, run from 28 to 1040 cm⁻¹, and number 57. The lowest one's kinetic energy is 57% K and 36% O, and the highest one's 76% O and 23% V. With the field that a long polar wave brings, the highest frequency in any direction is 1057 cm⁻¹, and that vibration's kinetic energy is 69% O and 31% V."], "on_the_method": {"caveats": ["The static permittivity is too unsure to count as a result. It rests on a polar vibration so soft, at 28 cm⁻¹, that a small error in the forces would change it by more than a fifth."]}}, "run_times": {"this_calculation": ["Our DFT code, PBE0 DFPT Γ-point phonons with their ground state (20 atoms, 18 k-points): 20 min on 16 vCPUs (AMD EPYC).", "Our DFT code, r²SCAN DFPT Γ-point phonons with their ground state, 2 runs (20 atoms): 18 s (18 k-points) and 21 s (36 k-points) on 16 vCPUs (AMD EPYC).", "Our DFT code, PBE0 single point (20 atoms, 8 k-points): 9 s on 16 vCPUs (AMD EPYC).", "Our DFT code, PBE0 DFPT permittivity and Born charges with their ground state (20 atoms, 8 k-points): 3.5 min on 16 vCPUs (Intel Xeon).", "Together these used 6.4 vCPU-hours."]}}